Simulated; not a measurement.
{"material": "amorphous Ba₂Ta₂O₇ on Si", "family": "amorphous insulators on silicon, germanium and other cubic channels", "design": {"channel": "Si", "host": "Ta", "guest": "Ba", "share": 0.5, "nitrogen": 0}, "what": "one cell of amorphous Ba₂Ta₂O₇", "formula": "Ba18Ta18O63", "method": "Quenched from the melt with the learned potential PET-MAD, which also gave the vibrations, and relaxed with its cell in r²SCAN (our DFT code). The gap with vibrations is from one snapshot, so its difference from the gap at rest is noisy. A gap is at Γ. It passes over one filled level for every 20 anions, and up to as many empty ones that are spread over fewer than ten atoms. The optical permittivity is from r²SCAN in VASP.", "check_against_measurements": {"summary": "This method failed its check, against internal photoemission from one group on 12 channels and photoemission from seven groups on silicon. Between channels, a change in the insulator's conduction edge over the channel's valence edge was 0.68 eV off (root mean square), where 0.5 was allowed and predicting no change gives 0.70. A change of insulator was 0.69 eV off for electrons, against 0.64, and 0.87 for holes, against 0.92. Without silica, both were about twice as far off as predicting no change. Against internal photoemission, the conduction edges of insulators other than silica lay 0.5 eV too low on silicon, on average, and 0.5 eV too high on germanium. Barriers for holes were 0.7 eV too high on average, and Al₂O₃'s and HfO₂'s on silicon 0.9 to 2.3 eV too high. Nine of the alloy channels weren't compared, SiGe among them. The channel's gap, which the barrier for electrons subtracts, is unchecked, as are the density, the permittivity and the bonds.", "properties": {}}, "caveats": ["By our own rule, a cell is partly crystallised if its cations' strongest Bragg peak is over half a perfect crystal's. Glassy ones have 0.15 to 0.4 of it, and some lie between.", "The hybrid's gaps of these glasses can miss those of real films by about 2 eV either way. Silica's is 9.9 eV against a measured 8.9 (Afanas'ev and Stesmans, 2000)."], "quench_ps": 13.8, "partly_crystallised": false, "density_g_cm3": 6.035, "optical_permittivity_zz": 3.175, "gap_ev": {"r2scan": 4.285, "hse06": 5.251, "dielectric_dependent_pbe0": 6.566, "dielectric_dependent_pbe0_with_vibrations": 6.437}, "cations": {"Ba": {"anions_around": 6.944, "median_bond_angstrom": 2.771}, "Ta": {"anions_around": 5.111, "median_bond_angstrom": 1.935}}, "largest_force_left_ev_angstrom": 0.059, "structure_from_learned_potential": {"lattice_angstrom": [[12.427, 0.0, 0.0], [0.0, 12.427, 0.0], [0.0, 0.0, 12.427]], "sites_fractional": [["Ba", 0.1768, 0.799, 0.4774], ["Ba", 0.607, 0.1455, 0.9412], ["Ba", 0.7719, 0.5878, 0.069], ["Ta", 0.7785, 0.5196, 0.5933], ["Ta", 0.2084, 0.2586, 0.2538], ["O", 0.6595, 0.1951, 0.4918], ["O", 0.8988, 0.4928, 0.4802], ["Ba", 0.5303, 0.9045, 0.4224], ["O", 0.0334, 0.5288, 0.2819], ["O", 0.8678, 0.5809, 0.6856], ["O", 0.3905, 0.9913, 0.1121], ["O", 0.6541, 0.9672, 0.8543], ["O", 0.8498, 0.243, 0.2212], ["Ba", 0.249, 0.0599, 0.9442], ["O", 0.9098, 0.7478, 0.4074], ["O", 0.1485, 0.4133, 0.4771], ["O", 0.2476, 0.1386, 0.1635], ["O", 0.6378, 0.9954, 0.0989], ["Ta", 0.3271, 0.8543, 0.1619], ["O", 0.2995, 0.5726, 0.6642], ["Ta", 0.6769, 0.6649, 0.3381], ["O", 0.4492, 0.5121, 0.8523], ["Ba", 0.7808, 0.9236, 0.6849], ["O", 0.196, 0.8889, 0.0819], ["Ta", 0.9243, 0.2338, 0.0911], ["O", 0.0788, 0.6208, 0.4548], ["Ta", 0.0771, 0.8648, 0.754], ["Ta", 0.3403, 0.457, 0.7436], ["O", 0.1788, 0.8631, 0.8785], ["O", 0.2866, 0.6031, 0.3929], ["O", 0.4003, 0.8084, 0.75], ["O", 0.8209, 0.5919, 0.2816], ["O", 0.7885, 0.3637, 0.6168], ["O", 0.619, 0.7791, 0.7379], ["O", 0.1458, 0.1505, 0.7758], ["Ta", 0.937, 0.6018, 0.3805], ["Ta", 0.5838, 0.4529, 0.7983], ["O", 0.146, 0.1934, 0.3692], ["O", 0.1902, 0.2744, 0.956], ["O", 0.9839, 0.9611, 0.6908], ["Ta", 0.0806, 0.8075, 0.0], ["O", 0.3628, 0.2517, 0.2841], ["O", 0.0712, 0.283, 0.1808], ["O", 0.6243, 0.5977, 0.214], ["Ba", 0.8373, 0.3297, 0.8428], ["Ba", 0.321, 0.6968, 0.8978], ["Ta", 0.3577, 0.9466, 0.6555], ["O", 0.369, 0.8472, 0.5376], ["Ba", 0.9655, 0.314, 0.3715], ["O", 0.8072, 0.1892, 0.0011], ["O", 0.6033, 0.3066, 0.8053], ["Ba", 0.4224, 0.587, 0.2424], ["O", 0.7249, 0.6122, 0.4825], ["O", 0.7179, 0.8066, 0.3218], ["O", 0.905, 0.179, 0.5133], ["O", 0.9785, 0.8411, 0.8845], ["O", 0.5062, 0.1972, 0.1138], ["Ta", 0.7773, 0.2139, 0.5791], ["Ta", 0.1708, 0.5131, 0.3741], ["Ta", 0.5365, 0.8872, 0.7952], ["O", 0.937, 0.37, 0.0207], ["O", 0.7611, 0.1424, 0.7062], ["O", 0.5278, 0.9539, 0.6459], ["O", 0.2789, 0.3181, 0.7062], ["O", 0.109, 0.6644, 0.9944], ["Ba", 0.1211, 0.4563, 0.0514], ["Ta", 0.8628, 0.8991, 0.3805], ["Ba", 0.8397, 0.9593, 0.0229], ["O", 0.2005, 0.9237, 0.6712], ["O", 0.4087, 0.0143, 0.7972], ["O", 0.3344, 0.0735, 0.5794], ["O", 0.0736, 0.7389, 0.6811], ["O", 0.0024, 0.9419, 0.4192], ["O", 0.9968, 0.103, 0.068], ["O", 0.6957, 0.7795, 0.057], ["O", 0.272, 0.8703, 0.2957], ["O", 0.6871, 0.4884, 0.9004], ["O", 0.6487, 0.5257, 0.6774], ["Ba", 0.0779, 0.0025, 0.2288], ["Ba", 0.1096, 0.1008, 0.5765], ["Ba", 0.0757, 0.5332, 0.6566], ["Ta", 0.412, 0.1283, 0.2], ["O", 0.0312, 0.3573, 0.7761], ["O", 0.4717, 0.4128, 0.6729], ["O", 0.7677, 0.9604, 0.4761], ["O", 0.2263, 0.422, 0.2554], ["O", 0.3245, 0.7116, 0.1126], ["O", 0.4917, 0.8431, 0.9516], ["Ba", 0.6953, 0.12, 0.2795], ["Ba", 0.4831, 0.6722, 0.6033], ["O", 0.2246, 0.4632, 0.8473], ["Ba", 0.481, 0.2009, 0.6325], ["O", 0.4928, 0.0666, 0.3071], ["Ta", 0.1616, 0.2934, 0.8126], ["Ta", 0.5766, 0.8624, 0.0773], ["O", 0.8528, 0.9786, 0.255], ["O", 0.9851, 0.8381, 0.1092], ["O", 0.5392, 0.6843, 0.3967], ["O", 0.4892, 0.8207, 0.1962]]}, "structure_after_r2scan": {"lattice_angstrom": [[12.455, -0.026, -0.32], [-0.026, 12.196, -0.495], [-0.32, -0.495, 12.231]], "sites_fractional": [["Ba", 0.1845, 0.7986, 0.4763], ["Ba", 0.5751, 0.1366, 0.9258], ["Ba", 0.775, 0.5752, 0.0765], ["Ta", 0.7778, 0.4847, 0.5932], ["Ta", 0.2017, 0.275, 0.2736], ["O", 0.6627, 0.1685, 0.4702], ["O", 0.9068, 0.5165, 0.5004], ["Ba", 0.5392, 0.9124, 0.4315], ["O", 0.0565, 0.5624, 0.2781], ["O", 0.8547, 0.5315, 0.7167], ["O", 0.3814, 0.9935, 0.1197], ["O", 0.6635, 0.9511, 0.8688], ["O", 0.8509, 0.2638, 0.2395], ["Ba", 0.2432, 0.0741, 0.9537], ["O", 0.9452, 0.7589, 0.4202], ["O", 0.1863, 0.3829, 0.4202], ["O", 0.2449, 0.1559, 0.1686], ["O", 0.6266, 0.9958, 0.1021], ["Ta", 0.318, 0.8558, 0.1626], ["O", 0.2798, 0.5762, 0.6621], ["Ta", 0.6832, 0.6524, 0.3548], ["O", 0.4392, 0.5045, 0.8396], ["Ba", 0.7971, 0.9134, 0.7102], ["O", 0.186, 0.8894, 0.0794], ["Ta", 0.9119, 0.248, 0.1031], ["O", 0.101, 0.5929, 0.4783], ["Ta", 0.0829, 0.8887, 0.7392], ["Ta", 0.3241, 0.4525, 0.7236], ["O", 0.1771, 0.8725, 0.8727], ["O", 0.3078, 0.6115, 0.3976], ["O", 0.4084, 0.7965, 0.7414], ["O", 0.8341, 0.5892, 0.2991], ["O", 0.7931, 0.3315, 0.5816], ["O", 0.631, 0.752, 0.7338], ["O", 0.1505, 0.1519, 0.7819], ["Ta", 0.9579, 0.6098, 0.3927], ["Ta", 0.5724, 0.4412, 0.7871], ["O", 0.141, 0.1801, 0.3643], ["O", 0.1933, 0.2914, 0.9641], ["O", 0.9905, 0.9872, 0.6822], ["Ta", 0.0708, 0.812, 0.9778], ["O", 0.3619, 0.2622, 0.3143], ["O", 0.0676, 0.3051, 0.1986], ["O", 0.6319, 0.5811, 0.2217], ["Ba", 0.8253, 0.3194, 0.8353], ["Ba", 0.3163, 0.6967, 0.8846], ["Ta", 0.3736, 0.9546, 0.6628], ["O", 0.3787, 0.8503, 0.5353], ["Ba", 0.9695, 0.3217, 0.4023], ["O", 0.7856, 0.1944, 0.0219], ["O", 0.5851, 0.2933, 0.7905], ["Ba", 0.4275, 0.5875, 0.2271], ["O", 0.7036, 0.5699, 0.48], ["O", 0.742, 0.798, 0.37], ["O", 0.9254, 0.1702, 0.509], ["O", 0.9738, 0.8643, 0.8631], ["O", 0.4982, 0.2029, 0.1275], ["Ta", 0.7885, 0.1579, 0.5589], ["Ta", 0.1908, 0.5204, 0.3648], ["Ta", 0.5487, 0.8604, 0.7945], ["O", 0.9212, 0.3812, 0.0322], ["O", 0.7768, 0.1343, 0.704], ["O", 0.5416, 0.9412, 0.6611], ["O", 0.2403, 0.3213, 0.6804], ["O", 0.0937, 0.6653, 0.9452], ["Ba", 0.114, 0.4722, 0.0564], ["Ta", 0.8719, 0.9095, 0.3981], ["Ba", 0.8263, 0.9619, 0.0302], ["O", 0.2127, 0.9307, 0.6661], ["O", 0.4155, 0.0077, 0.8155], ["O", 0.358, 0.0796, 0.5875], ["O", 0.0573, 0.7589, 0.6598], ["O", 0.0153, 0.9526, 0.4231], ["O", 0.9848, 0.1147, 0.0759], ["O", 0.6942, 0.7738, 0.0825], ["O", 0.2652, 0.8765, 0.2972], ["O", 0.6735, 0.4824, 0.8983], ["O", 0.643, 0.4914, 0.6647], ["Ba", 0.0736, 0.0071, 0.2321], ["Ba", 0.1268, 0.1109, 0.5709], ["Ba", 0.0578, 0.557, 0.6999], ["Ta", 0.4042, 0.1383, 0.2114], ["O", 0.0212, 0.3584, 0.7941], ["O", 0.4485, 0.4119, 0.6455], ["O", 0.7948, 0.9901, 0.5086], ["O", 0.2431, 0.4423, 0.2325], ["O", 0.313, 0.7084, 0.1053], ["O", 0.4993, 0.8201, 0.9484], ["Ba", 0.6844, 0.1473, 0.2535], ["Ba", 0.4708, 0.6515, 0.5824], ["O", 0.2251, 0.4655, 0.8441], ["Ba", 0.4611, 0.2322, 0.5143], ["O", 0.4874, 0.0807, 0.3217], ["Ta", 0.1566, 0.3026, 0.8173], ["Ta", 0.5727, 0.8553, 0.0848], ["O", 0.8456, 0.9763, 0.2717], ["O", 0.9769, 0.8309, 0.089], ["O", 0.5453, 0.6952, 0.3943], ["O", 0.4821, 0.8217, 0.1991]]}, "run_times": ["r²SCAN and HSE06 on the channel's crystal in our DFT code (8 atoms): 26 s on 16 vCPUs (Intel Xeon).", "melt, quench and vibrations of the glass with PET-MAD, 6 runs (99 atoms): 1,516 to 2,154 s each on 4 vCPUs (AMD EPYC).", "r²SCAN relaxation of the glass in our DFT code, 6 runs (99 atoms): 281 to 821 s each on 16 vCPUs (AMD EPYC, Intel Xeon).", "levels of the glass in our DFT code, once with HSE06 and twice with dielectric-dependent PBE0, 6 runs (99 atoms): 267 to 786 s each on 16 vCPUs (AMD EPYC, Intel Xeon).", "melt and quench of the insulator on the channel with PET-MAD, 10 runs (203 atoms): 536 to 1,494 s each on 16 vCPUs (AMD EPYC, Intel Xeon).", "r²SCAN relaxation of the stack in our DFT code, 10 runs (203 atoms): 139 to 433 s each on 16 vCPUs (AMD EPYC, Intel Xeon)."]}